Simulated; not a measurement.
{"formula": "NiO", "space_group": "Fm-3m", "property": "core-level binding energy in X-ray photoemission", "of": {"line": "Ni 2p3/2"}, "method": {"name": "r²SCAN+U (U = 2.4 eV on Ni) without the valence electrons' spin–orbit coupling, with a core electron taken out of one atom in a supercell of 64 atoms, and the valence electrons relaxed (ΔSCF)", "program": "dft", "known_error": "We have set no line with a U against a measurement. Without one, r²SCAN's own energies in crystals with a gap were usually too high, by up to 1.3 eV for a 1s line and 3.8 for others."}, "notes": ["Counted from the valence band's top, an energy tells as much of that top as of the atom's charge, and a spectrum that is counted from the Fermi level would lie higher.", "Whether the hole leaves its atom in the same spin state wasn't checked.", "The energies are the calculation's own, with no measured line to set their scale. In the supercell, the DFT code's search for a lower state of the electrons was off. Satellites, vibrations and surfaces are left out.", "The remaining notes are on the crystal's structure and ground state.", "In our tests on oxides of divalent Mn or Ni, the gap in r²SCAN with a U was mostly too narrow, by up to 1.8 eV.", "r²SCAN+U can choose the wrong magnetic order, or give one to a crystal that really has none."], "caution": "Some of these results are doubtful; see the notes after them.", "structure": {"cell": {"a": 4.183}, "sites": [["Ni", "4a", 0, 0, 0], ["O", "4b", 0.5, 0.5, 0.5]], "relaxed_in": "r²SCAN+U (U = 2.4 eV on Ni)", "starting_structure": "a measured one from the Crystallography Open Database"}, "values": {"binding_energy_from_the_valence_band_top_eV": 855.97, "counted_from": "the valence band's top"}, "ground_state": {"method": "r²SCAN+U", "program": "dft", "energy_above_hull_meV_per_atom": 0, "magnetic_order": "antiferromagnetic"}, "notes_on_the_results": {"notes": ["The same calculation in plain r²SCAN gives 855.91 eV.", "The spins were started in the crystal's antiferromagnetic order. The calculated moment on Ni, if it is real, would split the line into a multiplet. The hole's spin is lined up with it in the cheaper way, and only that one energy is given.", "The hole leaves the supercell charged. The DFT code adds 0.42 eV for its periodic images, with the electrons' permittivity of 5.8 that it gives in PBEsol+U.", "The remaining notes are on the crystal's structure and ground state.", "The lowest calculated mixture of competing phases rests on the fitted energy of Ni, with which that metal's compounds are usually off by 0.1 eV for each of its atoms, and seldom by over 0.3. Alloys and other metal-rich compounds of Ni are left out in r²SCAN+U, and one of them might lower the mixture."]}, "run_times": {"this_property": ["r²SCAN+U single point (4 atoms, 128 k-points, spin-polarised): 5 s on 4 vCPUs (AMD EPYC).", "PBEsol+U DFPT permittivity and Born charges with their ground state (4 atoms, 256 k-points, 256-point k-mesh for the field's response in a reduced basis, spin-polarised): 65 s on 4 vCPUs (AMD EPYC).", "pydefect, image-charge correction: 2 s on 4 vCPUs (AMD EPYC).", "r²SCAN+U ΔSCF core-level binding energy from a ground state and a core-hole run (64 atoms, 2×2×2 k-mesh, spin-polarised): 1.8 min on 16 vCPUs (Intel Xeon).", "r²SCAN single point (4 atoms, 128 k-points, spin-polarised): 5 s on 4 vCPUs (AMD EPYC).", "r²SCAN ΔSCF core-level binding energy from a ground state and a core-hole run (64 atoms, 2×2×2 k-mesh, spin-polarised): 69 s on 16 vCPUs (AMD EPYC).", "Together these used 53 vCPU-minutes."]}}